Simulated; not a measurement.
{"formula": "Y2Pd2In", "space_group": "P4/mbm", "property": "surface energy and work function", "of": {"face": "(2 0 1)", "termination": "Pd, with Y at 0.28 Å beneath it as cut"}, "method": {"name": "r²SCAN on a slab", "program": "dft", "known_error": "In our r²SCAN tests, work functions were 0.2 eV too low on average and up to 0.7 (37 faces of 16 crystals), and five elements' mean surface energies within 21% of measurement; compounds' are untested."}, "notes": ["The surface stress is rough: in our test on one face of a metal, it went from 0.8 to 1.9 N/m with the mesh and the thickness.", "The cut breaks 14.6 Y–Pd (2.84 to 3.00 Å), 9.7 Y–In (3.40 Å), 4.9 Pd–In (3.04 Å) and 2.4 In–In (3.70 Å) bonds per nm², for the two new faces together.", "The slab is bare and stoichiometric. A learned potential (PET-OMat) chose its cut and starting positions, from which r²SCAN relaxed it. A reconstruction may have been missed, and no other thickness was tried."], "caution": "The crystal's structure or ground state is in some doubt; see the notes after the results.", "values": {"surface_energy_J_per_m2": 1.12, "work_function_eV": 3.56, "tensile_surface_stress_averaged_over_directions_N_per_m": 0.9, "outer_atoms_move_out_from_slab_middle_A": {"Pd": -0.2}}, "structure": {"cell": {"a": 7.709, "c": 3.701}, "sites": [["Y", "4g", 0.1746, 0.6746, 0], ["Pd", "4h", 0.3726, 0.8726, 0.5], ["In", "2b", 0, 0, 0.5]], "relaxed_in": "r²SCAN", "starting_structure": "a calculated one from the Materials Project", "slab": {"atoms": 40, "thickness_A": 10.7, "surface_cell": {"a": 7.71, "b": 10.69, "gamma": 90.0}}}, "ground_state": {"method": "r²SCAN", "program": "dft", "energy_above_hull_meV_per_atom": 0, "magnetic_order": "none"}, "notes_on_the_results": {"notes": ["The remaining notes are on the crystal's structure and ground state.", "Learned potentials relaxed some other structures of this formula and put them higher, and DFT didn't calculate them, so one may still be lower."]}, "run_times": {"this_property": ["The learned potential PET-OMat, first guess at the structure, which DFT may not use (10 atoms): 8 s on 4 vCPUs (AMD EPYC).", "The learned potential PET-OMat, screening and relaxations of candidate slabs, 3 runs (at most 112 atoms): from 36 s (1 face) to 4.3 min (10 faces) on 16 vCPUs (AMD EPYC), summing to 5.8 min.", "r²SCAN relaxation in a fixed cell, 6 runs (cell with vacuum): from 45 s (20 atoms, 50 k-points, 4 steps) to 3.6 min (60 atoms, 20 k-points, 5 steps) on 16 vCPUs, summing to 9.2 min.", "r²SCAN single point, 11 runs: from 16 s (10 atoms, 1,080 k-points) to 3.9 min (60 atoms, 45 k-points, cell with vacuum) on 16 vCPUs (AMD EPYC), summing to 11 min.", "Together these used 7.1 vCPU-hours.", "These runs were for 6 cuts of its faces together."]}}